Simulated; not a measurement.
{"material": "amorphous Si₆₄Al₃₆ oxynitride with 32% N", "family": "silicate glasses and oxynitrides", "design": {"base": "Si", "second": "Al", "second_percent": 36, "third": null, "third_percent": 0, "fourth": null, "fourth_percent": 0, "nitrogen": 32}, "nominal_atomic_percent": {"Al": 14.01, "N": 19.54, "O": 41.53, "Si": 24.91}, "method": "One cell of this glass, which learned potentials quenched from the melt and DFT then relaxed. One cell's values scatter about the glass's. Springs kept the hot anions from pairing. So fast a quench leaves more disorder than a real glass has, and the composition may really crystallise or unmix. VASP then calculated the cells in r²SCAN+rVV10 at one k-point, without spin. A cell counts as relaxed if no force is over 0.15 eV/Å. A learned potential proposes how the ions follow a strain or a field, and directions in which it slides are pinned. That can leave one cell's modulus a fifth too high. The moduli are Voigt's averages, an upper bound. Neighbours are counted within 1.32 times the cation's usual distance to its three nearest anions, and their means are over the cations. The mean bond length averages each kind of bond's median. The formation energy is from the elements' crystals and molecules, whose runs had their own cutoff and k-meshes, with no correction. The electrons' responses are plain r²SCAN's. The spectrum is of independent electrons on a finer mesh, with the empty bands raised by HSE06's shift. Tauc's line is fitted where α is 30,000 to 200,000 per cm, and no gap is given where it ends well below the cells' lowest transitions. The index is at 633 nm, from ε∞ in a finite field, with that spectrum's dispersion.", "check_against_measurements": {"summary": "Against measurements on dense films and bulk glasses of oxides and oxynitrides, this method's mean error, and its root-mean-square error in a change, were: density 1% low and 5% (45 cases); Young's modulus 18% low and 21% (29 cases); index 1% high and 3% (34 cases); dielectric constant κ 3% low and 37% (76 cases); Tauc gap 13% low and 23% (31 cases, and 1 with no value). Over amorphous materials of all sorts, they were 1% high and 2% for 50 bond lengths, and 1% high and 13% for 53 coordination numbers. No formation energy or thermal conductivity was compared.", "properties": {"density": {"bar": "met", "least_change_taken_as_resolved": "12%"}, "Young's modulus": {"bar": "missed, with an error in a change of 21% (23% among films), against a bar of 11% and 64% for predicting no change", "least_change_taken_as_resolved": "26%"}, "refractive index": {"bar": "missed, with an error in a change of 4.1% among films, against a bar of 3.5% and 19% for predicting no change", "least_change_taken_as_resolved": "7%"}, "dielectric constant κ": {"bar": "missed, with an error in a change of 37% (45% among films), against a bar of 15% and 90% for predicting no change", "least_change_taken_as_resolved": "57%"}, "Tauc gap": {"bar": "missed, with an error in a change of 23%, against a bar of 9% and 39% for predicting no change", "least_change_taken_as_resolved": "26%"}, "mean bond length": {"bar": "missed, with an error in a change of 2.7% among films, against a bar of 2% and 22% for predicting no change", "least_change_taken_as_resolved": "4%"}, "mean coordination number": {"bar": "missed, with an error in a change of 13% (15% among films), against a bar of 10% and 69% for predicting no change", "least_change_taken_as_resolved": "17%"}}}, "atoms_in_the_cell": {"Al": 14, "N": 20, "O": 43, "Si": 26}, "density_g_per_cm3": 2.79, "youngs_modulus_gpa": 135.526, "mean_coordination": 4.1, "mean_bond_length_angstrom": 1.729, "formation_energy_ev_per_atom": -2.363, "bulk_modulus_gpa": 90.237, "shear_modulus_gpa": 54.224, "failures": [], "structure_from_the_learned_potential": {"cubic_cell_side_angstrom": 10.753, "positions_angstrom": {"Al": [[1.674, 1.897, 2.279], [6.789, 4.508, 10.068], [0.689, 4.595, 3.018], [3.64, 0.787, 7.813], [7.211, 6.819, 0.755], [9.131, 9.222, 7.348], [2.552, 5.66, 8.964], [5.549, 8.805, 1.038], [3.865, 7.254, 5.277], [8.394, 9.28, 2.377], [8.082, 10.496, 4.7], [7.963, 7.194, 4.03], [0.277, 6.784, 9.806], [1.504, 3.171, 8.736]], "N": [[6.845, 0.64, 10.161], [3.871, 0.552, 6.024], [1.585, 4.776, 7.583], [9.867, 4.824, 2.083], [8.413, 7.332, 2.19], [3.89, 6.904, 8.645], [6.272, 0.037, 4.655], [10.511, 10.651, 8.238], [4.951, 8.657, 6.228], [3.665, 5.295, 5.53], [2.967, 3.829, 9.859], [0.877, 4.098, 4.809], [8.444, 1.781, 7.942], [5.753, 3.16, 0.017], [1.861, 3.722, 1.916], [9.723, 4.149, 6.943], [8.268, 2.375, 1.149], [8.985, 10.293, 0.898], [2.767, 9.864, 8.371], [3.367, 7.252, 3.425]], "O": [[0.714, 6.645, 2.589], [10.584, 3.008, 9.165], [10.092, 7.235, 0.37], [8.919, 3.1, 4.718], [6.523, 9.559, 2.314], [8.645, 0.396, 3.178], [2.226, 1.491, 3.906], [6.38, 4.269, 5.325], [6.342, 7.181, 4.714], [6.357, 6.288, 9.907], [1.923, 9.071, 1.983], [1.407, 5.557, 10.427], [6.195, 6.449, 7.248], [7.387, 4.054, 3.004], [4.596, 1.912, 8.67], [8.561, 8.879, 4.141], [4.437, 2.81, 4.406], [5.927, 1.256, 2.0], [8.914, 10.664, 6.221], [4.13, 10.335, 2.958], [5.246, 4.508, 8.686], [0.302, 6.365, 5.941], [10.637, 8.691, 6.732], [6.13, 0.127, 7.378], [1.094, 8.414, 4.377], [10.069, 6.286, 8.48], [1.55, 7.547, 8.882], [2.443, 7.824, 6.455], [7.02, 8.603, 0.018], [2.504, 0.795, 1.177], [5.571, 7.122, 1.612], [10.718, 1.573, 2.069], [7.676, 5.087, 0.747], [4.993, 5.092, 3.204], [7.812, 8.329, 6.659], [2.003, 1.47, 8.424], [2.703, 2.827, 6.254], [4.084, 9.466, 0.528], [10.699, 1.84, 6.197], [3.515, 5.718, 1.075], [8.586, 5.722, 4.698], [8.106, 4.181, 9.09], [8.116, 9.897, 8.774]], "Si": [[9.903, 6.51, 1.801], [9.75, 0.965, 7.169], [6.396, 7.717, 6.259], [2.422, 4.571, 0.627], [2.25, 4.375, 5.938], [5.273, 10.359, 5.978], [8.418, 4.001, 1.765], [3.287, 1.829, 5.048], [1.341, 10.733, 8.461], [9.18, 3.312, 8.372], [10.699, 5.473, 7.259], [7.226, 0.653, 8.463], [5.388, 6.165, 8.58], [7.808, 4.321, 4.537], [3.122, 10.16, 1.639], [4.325, 6.277, 2.373], [5.689, 0.05, 3.063], [4.574, 3.222, 9.563], [6.643, 1.872, 0.656], [9.253, 1.058, 1.772], [0.854, 7.863, 5.861], [7.872, 10.016, 10.442], [4.876, 4.356, 4.66], [10.293, 3.314, 5.564], [1.826, 7.858, 3.039], [2.854, 8.17, 8.109]]}}, "structure_relaxed_by_dft": {"cubic_cell_side_angstrom": 10.731, "positions_angstrom": {"Al": [[1.675, 1.898, 2.283], [6.767, 4.507, 10.051], [0.699, 4.595, 3.011], [3.646, 0.776, 7.813], [7.195, 6.804, 0.758], [9.118, 9.194, 7.341], [2.528, 5.678, 8.945], [5.544, 8.787, 1.034], [3.872, 7.224, 5.261], [8.389, 9.273, 2.376], [8.082, 10.476, 4.695], [7.949, 7.174, 4.027], [0.268, 6.776, 9.778], [1.501, 3.168, 8.698]], "N": [[6.826, 0.632, 10.153], [3.852, 0.54, 6.019], [1.567, 4.784, 7.561], [9.856, 4.813, 2.069], [8.394, 7.315, 2.191], [3.895, 6.886, 8.612], [6.266, 0.033, 4.656], [10.486, 10.64, 8.256], [4.938, 8.625, 6.223], [3.663, 5.28, 5.522], [2.96, 3.828, 9.828], [0.874, 4.094, 4.802], [8.413, 1.782, 7.929], [5.733, 3.165, 0.036], [1.873, 3.716, 1.922], [9.681, 4.152, 6.918], [8.256, 2.365, 1.137], [8.987, 10.268, 0.887], [2.769, 9.838, 8.36], [3.357, 7.235, 3.417]], "O": [[0.714, 6.638, 2.583], [10.562, 3.012, 9.136], [10.078, 7.245, 0.369], [8.9, 3.071, 4.705], [6.521, 9.545, 2.303], [8.634, 0.389, 3.164], [2.193, 1.472, 3.912], [6.359, 4.229, 5.311], [6.317, 7.162, 4.688], [6.344, 6.284, 9.89], [1.917, 9.057, 1.954], [1.375, 5.53, 10.4], [6.205, 6.417, 7.222], [7.371, 4.033, 2.992], [4.608, 1.907, 8.657], [8.545, 8.857, 4.137], [4.401, 2.789, 4.392], [5.911, 1.261, 2.011], [8.901, 10.642, 6.22], [4.123, 10.301, 2.953], [5.25, 4.495, 8.672], [0.286, 6.369, 5.902], [10.643, 8.693, 6.742], [6.092, 0.101, 7.386], [1.086, 8.429, 4.356], [10.028, 6.309, 8.445], [1.57, 7.503, 8.867], [2.441, 7.8, 6.429], [7.02, 8.576, 0.024], [2.515, 0.815, 1.172], [5.559, 7.106, 1.614], [10.703, 1.579, 2.058], [7.659, 5.079, 0.751], [4.966, 5.059, 3.183], [7.806, 8.305, 6.632], [2.012, 1.465, 8.429], [2.689, 2.823, 6.262], [4.086, 9.458, 0.512], [10.686, 1.84, 6.212], [3.494, 5.722, 1.057], [8.559, 5.698, 4.692], [8.087, 4.188, 9.076], [8.102, 9.872, 8.756]], "Si": [[9.879, 6.502, 1.793], [9.729, 0.964, 7.175], [6.387, 7.693, 6.241], [2.409, 4.56, 0.617], [2.24, 4.37, 5.929], [5.256, 10.326, 5.968], [8.408, 3.985, 1.756], [3.257, 1.81, 5.055], [1.344, 10.706, 8.458], [9.152, 3.316, 8.35], [10.655, 5.481, 7.226], [7.193, 0.655, 8.452], [5.39, 6.151, 8.554], [7.788, 4.291, 4.527], [3.12, 10.148, 1.625], [4.309, 6.262, 2.362], [5.683, 0.05, 3.068], [4.565, 3.218, 9.55], [6.623, 1.871, 0.665], [9.244, 1.052, 1.756], [0.855, 7.864, 5.838], [7.862, 9.993, 10.42], [4.856, 4.33, 4.646], [10.273, 3.303, 5.554], [1.825, 7.854, 3.028], [2.867, 8.152, 8.078]]}}, "run_times": ["melt and quench on the learned potential PET-MAD-S 1.6 (with VASP's single points, to correct its pressure), 6 runs (100 to 103 atoms): 4,399 to 6,010 s each on 4 vCPUs (AMD EPYC, Intel Xeon).", "r²SCAN+rVV10 relaxation in VASP, 6 runs (100 to 103 atoms): 173 to 779 s each on 16 vCPUs (AMD EPYC, Intel Xeon).", "r²SCAN response to a field in VASP, 4 runs (100 to 103 atoms): 546 to 1,316 s each on 16 vCPUs (AMD EPYC, Intel Xeon).", "r²SCAN+rVV10 force constants in VASP, 4 runs (100 to 103 atoms): 360 to 1,029 s each on 16 vCPUs (AMD EPYC, Intel Xeon).", "r²SCAN+rVV10 elastic constants in VASP, 6 runs (100 to 103 atoms): 430 to 974 s each on 16 vCPUs (AMD EPYC, Intel Xeon).", "HSE06 levels in VASP, 4 runs (100 to 103 atoms): 145 to 152 s each on 16 vCPUs (AMD EPYC).", "r²SCAN optical spectrum in VASP, 4 runs (100 to 103 atoms): 274 to 705 s each on 16 vCPUs (AMD EPYC, Intel Xeon)."]}